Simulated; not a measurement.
{"formula": "C21H15F2NO", "space_group": "P2_1", "property": "effective masses", "method": {"name": "r²SCAN+rVV10 without spin–orbit coupling or phonons, as the bare bands' conductivity masses, averaged over each edge's carriers at 300 K", "program": "The DFT code and BoltzTraP2 26.3.1"}, "notes": ["A carrier's mass is the harmonic mean over directions.", "The distance to the next band is the least at one k-point, among the states within 0.1 eV of the edge.", "A density-of-states mass gives the effective density of states at 300 K, and can lie under the conductivity mass where a band isn't parabolic.", "Values are capped at 50 mₑ. A heavier mass is only rough, and the interpolation's noise can make it far too light.", "Coordinates of k are in the reciprocal axes of the conventional cell.", "The remaining notes are on the crystal's structure and ground state.", "In a crystal of molecules, the gap in r²SCAN+rVV10 was typically 35 to 45% narrower than by G₀W₀ in our tests."], "caution": "Some of these results are doubtful; see the notes after them.", "structure": {"cell": {"a": 5.387, "b": 8.939, "c": 15.803, "beta": 94.17}, "sites": [["C", "2a", 0.0028, 0, 0.0049], ["C", "2a", 0.0155, 0.8391, 0.6297], ["C", "2a", 0.039, 0.9411, 0.5631], ["C", "2a", 0.0322, 0.1763, 0.8589], ["C", "2a", 0.0513, 0.2718, 0.7902], ["C", "2a", 0.1558, 0.2553, 0.2391], ["C", "2a", 0.1581, 0.3604, 0.3063], ["C", "2a", 0.1419, 0.6084, 0.7043], ["C", "2a", 0.1666, 0.7088, 0.6338], ["C", "2a", 0.2044, 0.9155, 0.5023], ["C", "2a", 0.2194, 0.1768, 0.9247], ["C", "2a", 0.2563, 0.3652, 0.7859], ["C", "2a", 0.3226, 0.2716, 0.1752], ["C", "2a", 0.2833, 0.4604, 0.7092], ["C", "2a", 0.3339, 0.4768, 0.3083], ["C", "2a", 0.3334, 0.685, 0.5705], ["C", "2a", 0.3538, 0.7871, 0.506], ["C", "2a", 0.4226, 0.2732, 0.9216], ["C", "2a", 0.4411, 0.3661, 0.8523], ["C", "2a", 0.4931, 0.3865, 0.1789], ["C", "2a", 0.4998, 0.489, 0.2462], ["H", "2a", 0.0169, 0.4104, 0.0423], ["H", "2a", 0.0276, 0.9535, 0.0685], ["H", "2a", 0.0942, 0.7711, 0.2609], ["H", "2a", 0.0738, 0.5413, 0.441], ["H", "2a", 0.1267, 0.6024, 0.1401], ["H", "2a", 0.1654, 0.5688, 0.9999], ["H", "2a", 0.2144, 0.9943, 0.4506], ["H", "2a", 0.315, 0.1905, 0.1241], ["H", "2a", 0.3443, 0.5565, 0.3601], ["H", "2a", 0.3633, 0.0778, 0.7502], ["H", "2a", 0.3988, 0.9386, 0.1509], ["H", "2a", 0.3757, 0.8972, 0.8696], ["H", "2a", 0.4461, 0.5852, 0.5723], ["H", "2a", 0.4858, 0.7683, 0.4584], ["H", "2a", 0.4355, 0.7737, 0.0261], ["O", "2a", 0.2195, 0.0878, 0.9942], ["N", "2a", -0.0036, 0.6319, 0.7649], ["F", "2a", 0.2041, 0.3788, 0.6374], ["F", "2a", 0.4672, 0.9862, 0.299]], "relaxed_in": "r²SCAN+rVV10", "starting_structure": "a measured one from the Crystallography Open Database"}, "values": {"electron_mass_mₑ": 17, "electron_masses_by_direction_mₑ": {"along b": 8.4, "along a": 19, "normal to the ab plane": "over 50"}, "electron_density_of_states_mass_mₑ": 11, "effective_density_of_conduction_states_at_300_K_per_cm3": 9.2e+20, "conduction_bottom_at": "zone-boundary point k = (0, 0, 0.5)", "distance_to_the_next_conduction_band_eV": 0.0, "hole_mass_mₑ": 18, "hole_masses_by_direction_mₑ": {"along a": 7.2, "along b": 48, "normal to the ab plane": "over 50"}, "hole_density_of_states_mass_mₑ": 12, "effective_density_of_valence_states_at_300_K_per_cm3": 1e+21, "valence_top_at": "zone-boundary point k = (0, 0, 0.5)", "distance_to_the_next_valence_band_eV": 0.0}, "ground_state": {"method": "r²SCAN+rVV10", "program": "dft", "energy_above_hull_meV_per_atom": 235, "magnetic_order": "none"}, "notes_on_the_results": {"notes": ["Electrons, whose edge lies at the zone-boundary point k = (0, 0, 0.5): 8.41 mₑ along b, 18.6 along a and 740 normal to the ab plane, with a harmonic mean of 17.2. Their density-of-states mass, with all bands and valleys, is 11.0 mₑ. At the edge's own wavevector, the next band lies 0.18 eV higher. Among the states within 0.1 eV of the edge, that vertical distance falls to zero.", "Holes, whose edge lies at the zone-boundary point k = (0, 0, 0.5): 7.24 mₑ along a, 48.5 along b and 200 normal to the ab plane, with a harmonic mean of 18.3. Their density-of-states mass, with all bands and valleys, is 11.9 mₑ. At the edge's own wavevector, the next band lies 0.03 eV lower. Among the states within 0.1 eV of the edge, that vertical distance falls to zero.", "A check of the slopes at some points suggests that the interpolation makes the electrons about 11% too heavy.", "The remaining notes are on the crystal's structure and ground state.", "The crystal's relaxation moved far from the starting structure.", "Its volume ends 8% smaller than in the measured structure from which it began. The calculation leaves out thermal and zero-point expansion."], "on_the_method": {"known_error": "We have no test on crystals of molecules or on bands as narrow as its electrons' and holes', whose masses depend strongly on the functional, and whose real carriers often hop as small polarons."}}, "run_times": {"this_property": ["r²SCAN+rVV10 single point with band energies, 6 runs (80 atoms, 16 k-points): from 10 s (bands at 1 k-point) to 4.8 min (bands at 320 k-points) on 16 vCPUs, summing to 9.4 min.", "BoltzTraP2, band interpolation and Boltzmann transport (80 atoms, 8 bands, 163 irreducible k-points): 4 s on 4 vCPUs (AMD EPYC).", "Together these used 2.5 vCPU-hours."]}}